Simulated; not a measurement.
{"formula": "Zr2V4Sn3C3", "space_group": "C2/c", "property": "electric field gradients and quadrupole couplings", "method": {"name": "r²SCAN", "program": "dft", "known_error": "In our tests on 74 crystals, none a known magnet or with a U, 83 quadrupole couplings lay typically 10% from the measured ones, but small ones can be far off, and in four salts with nearly degenerate d orbitals Fe's Mössbauer splittings were mostly 1.6 to 3 times too large."}, "notes": ["The gradients are for atoms at rest. Vzz is the tensor's principal value of largest size. A coupling is the size of eQVzz/h, for the isotope's tabulated quadrupole moment Q (Stone, IAEA, INDC(NDS)-0833, 2021). A site's number counts its element's sites in the structure's order.", "Spin–orbit coupling is left out, which can move the gradients at and beside Sn. In our tests it moved some heavy elements' by next to nothing, and Bi's in Bi₂Se₃ by over half.", "The gradients are those of the magnetic state, whose order, uneven filling of the orbitals or slight distortion can give a site a gradient or an asymmetry that the structure's symmetry forbids. Where it makes a site's atoms differ, the largest is given. An NQR line leaves out the hyperfine field of that order, which would split it."], "caution": "Some of these results are doubtful; see the notes after them.", "structure": {"cell": {"a": 9.646, "b": 5.575, "c": 13.808, "beta": 103.47}, "sites": [["Zr", "8f", 0.05, 0.0816, 0.9058], ["V", "8f", 0.108, 0.4143, 0.0721], ["V", "8f", 0.2267, 0.4188, 0.4279], ["Sn", "4e", 0, 0.5343, 0.25], ["Sn", "8f", 0.1918, 0.1079, 0.2507], ["C", "4c", 0.25, 0.25, 0], ["C", "8f", 0.0857, 0.2573, 0.4999]], "relaxed_in": "r²SCAN", "starting_structure": "a calculated one from the Open Quantum Materials Database"}, "values": {"sites": {"Zr": {"Vzz_1e21_V_per_m2": 1.25, "asymmetry": 0.74, "isotope": "91Zr", "quadrupole_coupling_size_MHz": 5.31, "highest_NQR_line_MHz": 1.47}, "V1": {"Vzz_1e21_V_per_m2": 2.15, "asymmetry": 0.47, "Vzz_axis": "at 72° to its shortest bond (to C)", "isotope": "51V", "quadrupole_coupling_size_MHz": 2.7, "highest_NQR_line_MHz": 0.566}, "V2": {"Vzz_1e21_V_per_m2": 2.17, "asymmetry": 0.6, "Vzz_axis": "at 74° to its shortest bond (to C)", "isotope": "51V", "quadrupole_coupling_size_MHz": 2.73, "highest_NQR_line_MHz": 0.563}, "Sn1": {"Vzz_1e21_V_per_m2": -25.5, "asymmetry": 0.02}, "Sn2": {"Vzz_1e21_V_per_m2": -25.0, "asymmetry": 0.03}, "C1": {"Vzz_1e21_V_per_m2": 0.38, "asymmetry": 0.26}, "C2": {"Vzz_1e21_V_per_m2": 0.19, "asymmetry": 0.27}}}, "ground_state": {"method": "r²SCAN", "program": "dft", "energy_above_hull_meV_per_atom": 72, "magnetic_order": "antiferromagnetic"}, "notes_on_the_results": {"notes": ["By Löwdin's projections, V1's d orbitals hold 3.88 electrons, and dxy + dx²−y² − (dxz + dyz)/2 − dz² is +0.03, with z along the axis of Vzz; V2's d orbitals hold 3.88 electrons, and dxy + dx²−y² − (dxz + dyz)/2 − dz² is +0.03, with z along the axis of Vzz. These counts move charge from anions to cations, so they compare only between sites with like neighbours, and to about 0.03 electron. A positive imbalance makes Vzz more positive, but uneven p orbitals, which aren't counted, often outweigh it.", "At Zr, Sn1, Sn2, C1 and C2, a coarser mesh of k-points may change the gradient by up to a quarter, or by 0.04 × 10²¹ V/m² where it is small.", "The remaining notes are on the crystal's structure and ground state.", "Only some starts reach its moments, and DFT often gives such a metal moments that the real one lacks, so this one's may not be real."]}, "run_times": {"this_property": ["r²SCAN single point with electric field gradients, 2 runs (24 atoms, spin-polarised): 7.8 min (240 k-points) and 19 min (576 k-points) on 16 vCPUs (Intel Xeon).", "r²SCAN single point (24 atoms, 240 k-points, spin-polarised): 9.8 min on 16 vCPUs (Intel Xeon).", "Together these used 9.7 vCPU-hours."]}}